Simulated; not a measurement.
{"fragment": "Al(N(CH3)2)Cp", "formula": "AlC7H11N", "abbreviations": {"Cp": "cyclopentadienyl, C5H5"}, "face": "CoAl(110)", "about": "Part of a network of reactions for the thermal atomic layer deposition of CoAl on itself. The slab was cut from the crystal at rev-vdW-DF2's lattice (a = 2.839 Å), and is 6.2 Å thick, with its lowest 50% of atoms held and Al and Co outermost. It's the face that NiAl and RhAl have lowest in rev-vdW-DF2, and its surface energy is 5% above that of CoAl's own lowest, (210), at the middle of the film's range of chemical potentials. In rev-vdW-DF2's tests of this slab with Cl, CO and an adatom, a finer k-mesh than the energies' moved an energy of adsorption by up to 0.02 eV (0.8%), a wider cell (where the site was the same) by 0.006 eV (0.3%), and more held layers by 0.04 eV (1.9%), where the percentages are of those energies' mean size. The clean slab has no moment in rev-vdW-DF2, but r²SCAN+rVV10 has a magnetic state that is 41 meV an atom lower, which isn't used.", "method": "Plane-wave PAW DFT. rev-vdW-DF2 made the structures and vibrations, from starts that learned potentials proposed, and r²SCAN+rVV10, optB88-vdW and RPBE are single points on those structures. optB88-vdW is close kin to rev-vdW-DF2, so their agreement shows little, and RPBE has no dispersion, so it binds large fragments too weakly. A star marks what is adsorbed. Each fragment is alone in its cell on a clean face, where a film that grows is crowded and rough. Energies are electronic, with no zero-point energy unless they say so. The slab is Al32Co32, with its lowest 32 atoms held, in a cell of 0.91 nm² by 25 Å, with a dipole correction. Its k-mesh is 2×2 shifted for structures and 3×3 shifted for energies, which are extrapolated from a Gaussian smearing of 0.2 eV. Each energy had a search for lower electronic states. rev-vdW-DF2's also tested for a magnet, and the other methods have spin only where it found one. Free molecules and solids were relaxed in rev-vdW-DF2 too, in cells and meshes of their own, and each method has one cutoff for them and the slab. Atoms count as bonded within 1.22 times the sum of their covalent radii plus 0.1 Å, and hollows of different stacking aren't told apart. Wavenumbers are with the slab held still, so by the reduced mass the stretch of a bond to one of its atoms is too low, by up to about half where that atom is much the lighter.", "search": "The learned potential PET-MAD relaxed 112 starts, which were made by docking it at random sites. It then tried 96 changes to the lowest. Another learned potential relaxed 144 more starts. DFT relaxed 2 of the proposed structures.", "known_errors": ["Against 9 binding energies of H, O and small molecules on Ru, Rh and Ir, derived from measurements, the mean absolute error was 0.33 eV (29% of the mean size) in rev-vdW-DF2, 0.49 (43%) in r²SCAN+rVV10, 0.33 (29%) in optB88-vdW and 0.29 (25%) in RPBE. In rev-vdW-DF2, all of them were too strong. RPBE's error is mostly that of NH₃ and two alkanes, which it binds too weakly or not at all. In rev-vdW-DF2, 7 differences between them of over 0.2 eV (0.61 on average) were 25% off, and 100% had the right sign. So rev-vdW-DF2 missed our pass mark (0.2 eV and 25%, with differences under 50% off and 85% right in sign). Trends between faces are barely tested. No measured case had a halogen, a precursor or a large ligand, or was on Mo or a compound.", "In all 26 whole reactions that were checked against tabulated enthalpies (of metal halides, carbonyls and RuO₄), all four methods put the way from the gaseous precursor to the film too far uphill, by a mean 1.6 to 1.9 eV a molecule (47% to 57% of the mean size). Their spread doesn't show this error, and how it's shared among the steps is unknown.", "A random 75 early fragments were searched again, about three times as hard and from another seed. In rev-vdW-DF2 that found a state over 0.1 eV lower (3% of a mean formation energy) in 6 of them, by at most 0.8 eV. The larger ones among them had had about 50 to 65 starts on PET-MAD, where later ones have 112."], "first_starts_that_became_something_else_on_PET-MAD": {"Al(cyclo[CCHCHCHCH])(N(CH3)2)* + H*": 2, "AlH(cyclo[CCHCHCHCH])(N(CH3)2)*": 1, "Al(N(CH3)2)* + cyclo[CCHCHCHCH]* + H*": 1}, "formation_energy_eV": {"reaction": "Al(solid) + 7 CH4(g) + NH3(g) → Al(N(CH3)2)(Cp)* + 10 H2(g)", "rev-vdW-DF2": 4.58, "r²SCAN+rVV10": 5.13, "optB88-vdW": 4.59, "RPBE": 7.37, "range": "2.79 eV, 51% of their mean size (0.55 eV without RPBE)", "signs": "agree"}, "in_rev-vdW-DF2": {"bonded": "Al to 2 Al and 2 Co; C to 1 Co (×2); C to 1 Al and 1 Co (×2); C to 1 Al", "bonds_to_the_slab_Å": {"Al1–Co(s)": [2.39, 2.5], "Al1–Al(s)": [2.55, 2.92], "C11–Co(s)": [2.07], "C13–Co(s)": [2.08], "C13–Al(s)": [2.48], "C15–Co(s)": [2.08], "C15–Al(s)": [2.49], "C17–Co(s)": [2.08], "C19–Al(s)": [2.29]}, "own_bonds_Å": {"Al1–N6": 1.81, "C2–N6": 1.45, "N6–C7": 1.45, "C11–C13": 1.45, "C13–C15": 1.5, "C15–C17": 1.45, "Al1–C19": 2.18, "C11–C19": 1.52, "C17–C19": 1.52}, "bader_charge_e": -0.3, "bader_charges_e": {"Al1": 1.9, "C2": 0.36, "N6": -1.38, "C7": 0.35, "C11": -0.2, "C13": -0.25, "C15": -0.25, "C17": -0.19, "C19": -0.69}, "work_function_eV": {"clean": 5.0, "with_it": 4.09}, "d_band_centre_of_the_bonded_atoms_when_clean_eV": -0.72, "largest_move_of_a_slab_atom_Å": 0.16, "wavenumbers_cm-1": "32 54 73 108 138 145 166 187 222 228 232 265 287 304 350 381 400 531 561 628 723 732 830 833 843 907 914 935 952 962 968 1025 1031 1051 1072 1116 1140 1152 1204 1243 1244 1287 1312 1393 1413 1417 1422 1443 1462 2835 2847 2875 2877 2885 2968 2983 3022 3028 3036 3041", "poses_and_their_eV_above_it_on_the_structures_mesh": [["Al to 2 Al and 2 Co; C to 1 Co (×2); C to 1 Al and 1 Co (×2); C to 1 Al", 0.0], ["Al to 2 Al and 1 Co; N to 1 Al", 0.57]], "structure_Å": "Al1 0.00 0.00 1.76; C2 0.41 1.24 4.33; H3 1.44 0.94 4.12; H4 0.16 0.91 5.36; H5 0.38 2.35 4.33; N6 -0.52 0.68 3.36; C7 -1.88 1.10 3.63; H8 -2.58 0.68 2.88; H9 -2.21 0.76 4.63; H10 -2.00 2.20 3.59; C11 1.84 -2.66 1.88; H12 1.10 -3.30 2.38; C13 3.22 -3.10 1.81; H14 3.56 -4.01 2.31; C15 4.08 -1.87 1.82; H16 5.06 -1.90 2.32; C17 3.22 -0.72 1.88; H18 3.57 0.19 2.38; C19 1.79 -1.17 2.16; H20 1.54 -1.01 3.23; Al(s) 1.47 -0.94 -0.09; Al(s) -1.82 1.38 -0.06; Co(s) -1.01 -0.93 -0.19; Co(s) 0.65 1.40 -0.20; Co(s) 2.31 -3.25 -0.05; Al(s) 4.80 -3.30 -0.09; Co(s) 3.93 -0.96 -0.05"}, "notes_on_the_results": {"doubts": ["It has a ring that lies on the slab, and holds its Al by only one carbon, so it's well on the way to splitting."]}, "run_times": ["a search for a fragment's poses with the learned potential PET-MAD (84 atoms): 1,397 s on 16 vCPUs (AMD EPYC).", "relaxations with a learned potential, and not DFT (84 atoms): 39 s on one shared H100.", "rev-vdW-DF2 relaxation of a slab, 3 runs (64 to 84 atoms): 17 to 146 s each on 16 vCPUs (AMD EPYC).", "rev-vdW-DF2 single point on a slab, with a search for lower electronic states, 3 runs (64 to 84 atoms): 11 to 604 s each on 16 vCPUs (AMD EPYC).", "r²SCAN+rVV10 single point on a slab, with a search for lower electronic states, 2 runs (64 to 84 atoms): 66 to 186 s each on 16 vCPUs (AMD EPYC).", "optB88-vdW single point on a slab, with a search for lower electronic states, 2 runs (64 to 84 atoms): 23 to 52 s each on 16 vCPUs (AMD EPYC).", "RPBE single point on a slab, with a search for lower electronic states, 2 runs (64 to 84 atoms): 18 to 33 s each on 16 vCPUs (AMD EPYC).", "rev-vdW-DF2 force constants of an adsorbate by finite differences in the DFT code, 4 runs (84 atoms): 391 to 498 s each on 16 vCPUs (AMD EPYC)."]}